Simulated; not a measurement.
{"formula": "PbSe2", "space_group": "C2/m", "property": "surface energy and band edges", "of": {"face": "(1 0 -1)", "termination": "Se, with Se at 0.43 Å and Pb at 0.87 Å beneath it as cut"}, "method": {"name": "r²SCAN+rVV10 on a slab, with HSE06 for the band edges that are marked so", "program": "dft", "known_error": "In our tests on ten faces, ionisation energies were on average 0.4 eV off in HSE06 and 0.8 in r²SCAN, and up to 1.1 and 1.7 too low (MgO), and seven faces' affinities 0.3 and 0.4 eV off on average, and up to 0.9 and 1.2; the surface energy is untested."}, "notes": ["The cut breaks 8.4 Pb–Se (2.96 to 3.31 Å) bonds per nm², for the two new faces together.", "The slab is bare and stoichiometric. A learned potential (PET-OMat) chose its cut and starting positions, from which r²SCAN+rVV10 relaxed it, with its middle held. A reconstruction may have been missed.", "The remaining notes are on the crystal's structure and ground state.", "With spin–orbit coupling a gap in r²SCAN+rVV10 is usually too narrow, so it needn't be nearer the real one than the gap without."], "caution": "Some of these results are doubtful; see the notes after them.", "structure": {"cell": {"a": 10.171, "b": 4.447, "c": 8.493, "beta": 110.53}, "sites": [["Pb", "4i", 0.2, 0, 0.2301], ["Se", "4i", 0.1231, 0, 0.5349], ["Se", "4i", 0.4898, 0, 0.1355]], "relaxed_in": "r²SCAN+rVV10", "starting_structure": "a calculated one from the Alexandria database", "slab": {"atoms": 36, "thickness_A": 22.6, "surface_cell": {"a": 4.45, "b": 10.72, "gamma": 90.0}}}, "values": {"surface_energy_J_per_m2": null, "ionisation_energy_eV": 5.33, "electron_affinity_eV": 4.69, "ionisation_energy_hse06_eV": 5.58, "electron_affinity_hse06_eV": 4.53, "gap_at_face_eV": 0.64, "tensile_surface_stress_averaged_over_directions_N_per_m": 0.6, "outer_atoms_move_out_from_slab_middle_A": {"Se": 0.11}}, "ground_state": {"method": "r²SCAN+rVV10", "program": "dft", "energy_above_hull_meV_per_atom": 98, "magnetic_order": "none"}, "notes_on_the_results": {"notes": ["Relaxed in a learned potential, the crystal would itself distort in this face's cell. That may have lowered the surface energy by up to 0.03 J/m², so it isn't given as a value. The slab's free planes may have distorted too, so its other values are less sure.", "The surface stress isn't converged with thickness: a thinner slab gives 0.8 N/m.", "The values leave out spin–orbit coupling, which takes the crystal's gap from 0.64 to 0.52 eV, and can move both band edges.", "The remaining notes are on the crystal's structure and ground state.", "Another structure of this formula, one from the Materials Project in space group I4/mcm, lies 68 meV per atom below the crystal.", "Spin–orbit coupling narrows the gap in r²SCAN+rVV10 little, if at all. In our tests on such compounds of Pb, Bi or Po, that gap was typically 20 to 30% narrower than HSE06's, which may itself be too wide."]}, "run_times": {"this_property": ["The learned potential PET-OMat, first guess at the structure, which DFT may not use (6 atoms): 7 s on 4 vCPUs (Intel Xeon).", "The learned potential PET-OMat, screening and relaxations of candidate slabs, 4 runs (at most 128 atoms): from 51 s (1 face) to 5.8 min (15 faces) on 16 vCPUs (AMD EPYC), summing to 9.2 min.", "r²SCAN+rVV10 relaxation in a fixed cell, 8 runs (cell with vacuum): from 19 s (24 atoms, 15 k-points, 5 steps) to 1.9 min (36 atoms, 35 k-points, 9 steps) on 16 vCPUs (AMD EPYC), summing to 6.8 min.", "r²SCAN+rVV10 single point, 11 runs: from 7 s (12 atoms, 108 k-points) to 68 s (36 atoms, 70 k-points, cell with vacuum) on 16 vCPUs, summing to 5.0 min.", "r²SCAN+rVV10 single point, 3 runs: from 21 s (6 atoms, 180 k-points) to 37 s (24 atoms, 8 k-points, cell with vacuum) on 4 vCPUs (Intel Xeon), summing to 80 s.", "r²SCAN+rVV10 single point with band energies, 2 runs (cell with vacuum): 37 s (36 atoms, 21 k-points, bands at 21 k-points) and 57 s (42 atoms, 18 k-points, bands at 22 k-points) on 16 vCPUs (AMD EPYC).", "r²SCAN+rVV10 single point with band energies, 2 runs (6 atoms, bands at 1 k-point): 11 s (100 k-points) and 12 s (98 k-points) on 4 vCPUs (Intel Xeon).", "HSE06 single point with band energies (6 atoms, 100 k-points, bands at 6 k-points): 15 s on 16 vCPUs (AMD EPYC).", "HSE06 single point, 3 runs (cell with vacuum): from 60 s (30 atoms, 6 k-points) to 2.1 min (24 atoms, 12 k-points) on 16 vCPUs (AMD EPYC), summing to 4.1 min.", "Together these used 7.3 vCPU-hours.", "These runs were for 4 cuts of its faces together."]}}